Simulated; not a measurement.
{"formula": "LaGdIn6", "space_group": "P4/mmm", "property": "Mössbauer parameters", "of": {"nucleus": "155Gd"}, "method": {"name": "r²SCAN", "program": "dft", "known_error": "In our tests its isomer shifts missed 17 measured ones by 0.02 mm/s on average, of a range of 0.7."}, "notes": ["The parameters are for atoms at rest. Velocities are for the γ ray of 86.5 keV. The coupling is eQVzz, for the ground level's tabulated quadrupole moment Q of +1270 mb (Stone, IAEA, INDC(NDS)-0833, 2021).", "The isomer shift is against a source in SmPd₃, from the density at the nucleus by a straight line that is fitted to the measured shifts of 17 sites. Thirteen of those sites are in closely related silicides, and none is in an oxide. In our tests on three metals, Vzz was 0.4 to 1.6 times the measured one.", "Spin–orbit coupling is left out, which can move the gradients at and beside Gd and In. In our tests it moved some heavy elements' by next to nothing, and Bi's in Bi₂Se₃ by over half.", "The gradients are those of the magnetic state, whose order, uneven filling of the orbitals or slight distortion can give a site a gradient or an asymmetry that the structure's symmetry forbids.", "The remaining notes are on the crystal's structure and ground state.", "r²SCAN can choose the wrong magnetic order in a metal."], "values": {"sites": {"Gd": {"isomer_shift_mm_per_s": 0.6, "quadrupole_coupling_mm_per_s": -1.02, "Vzz_1e21_V_per_m2": -2.33, "asymmetry": 0.1, "Vzz_axis": "along c"}}}, "structure": {"cell": {"a": 4.705, "c": 9.384}, "sites": [["La", "1a", 0, 0, 0], ["Gd", "1b", 0, 0, 0.5], ["In", "1c", 0.5, 0.5, 0], ["In", "1d", 0.5, 0.5, 0.5], ["In", "4i", 0, 0.5, 0.2567]], "relaxed_in": "r²SCAN", "starting_structure": "a guess, made by putting other elements into another crystal's structure, and relaxing or resizing it with learned potentials"}, "ground_state": {"method": "r²SCAN", "program": "dft", "energy_above_hull_meV_per_atom": 6, "magnetic_order": "antiferromagnetic"}, "notes_on_the_results": {"notes": ["No hyperfine field is given, since in our tests at Eu and Gd its contact part was 3 to 8 times the whole measured field."]}, "run_times": {"this_property": ["r²SCAN single point with electric field gradients, 2 runs (16 atoms, spin-polarised): 40 s (224 k-points) and 57 s (450 k-points) on 16 vCPUs (Intel Xeon)."]}}